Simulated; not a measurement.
{"formula": "UIr2Si2", "space_group": "P4/nmm", "property": "Mössbauer parameters", "of": {"nucleus": "193Ir"}, "method": {"name": "r²SCAN", "program": "dft", "known_error": "These runs use the DFT code's usual PAW data, as the ground state did."}, "notes": ["The hyperfine field rests on the calculated magnetic order, leaves out its orbital and dipolar parts, which can be as large, and isn't given as a value. It has hardly been tested at this nucleus, and may be several times off.", "Spin–orbit coupling is left out, which can move the gradients at and beside U and Ir. In our tests it moved some heavy elements' by next to nothing, and Bi's in Bi₂Se₃ by over half.", "The gradients are those of the magnetic state, whose order, uneven filling of the orbitals or slight distortion can give a site a gradient or an asymmetry that the structure's symmetry forbids.", "The remaining notes are on the crystal's structure and ground state.", "A real form can lie above another if it is made at high pressure or temperature. DFT can also misrank two forms, as r²SCAN puts rutile above anatase, and hcp Co above bcc.", "A partly filled 5f shell has several states in r²SCAN, and a calculation can end in one that is up to 0.1 eV per atom above the lowest, with another gap and another ranking of the magnetic orders. In our tests, r²SCAN's volumes for metals with moments on uranium ran from 4% too small to 7% too large.", "DFT can miss strong correlation in the 5f bands of uranium, so the real states at the Fermi level may be quite different.", "r²SCAN can give a metal moments that are too large, or that the real one lacks, and can choose the wrong order."], "caution": "Some of these results are doubtful; see the notes after them.", "structure": {"origin_choice": 2, "cell": {"a": 4.138, "c": 9.788}, "sites": [["U", "2c", 0.25, 0.25, 0.2563], ["Ir", "2a", 0.75, 0.25, 0], ["Ir", "2c", 0.25, 0.25, 0.6275], ["Si", "2b", 0.75, 0.25, 0.5], ["Si", "2c", 0.25, 0.25, 0.8687]], "relaxed_in": "r²SCAN", "starting_structure": "a measured one from the Crystallography Open Database"}, "values": {"sites": {"Ir1": {"isomer_shift_mm_per_s": 0.03, "quadrupole_splitting_mm_per_s": -1.16, "Vzz_1e21_V_per_m2": -7.51, "asymmetry": 0.12, "Vzz_axis": "along c", "contact_hyperfine_field_T": null}, "Ir2": {"isomer_shift_mm_per_s": 1.35, "quadrupole_splitting_mm_per_s": 0.25, "Vzz_1e21_V_per_m2": 1.55, "asymmetry": 0.54, "Vzz_axis": "at 31° to its shortest bond (to Si)", "contact_hyperfine_field_T": null}}, "mean_isomer_shift_mm_per_s": 0.69}, "ground_state": {"method": "r²SCAN", "program": "dft", "energy_above_hull_meV_per_atom": 16, "magnetic_order": "antiferromagnetic"}, "notes_on_the_results": {"notes": ["The parameters are for atoms at rest. Velocities are for the γ ray of 73 keV. The splitting has the sign of eQVzz, for the ground level's tabulated quadrupole moment Q of +751 mb (Stone, IAEA, INDC(NDS)-0833, 2021). A site's number counts its element's sites in the structure's order.", "At Ir1 the calculation gives a contact hyperfine field of size 4.2 T.", "At Ir2, a coarser mesh of k-points changes the quadrupole splitting by 0.02 mm/s.", "At Ir2 the calculation gives a contact hyperfine field of size 0.6 T.", "By Löwdin's projections in the DFT code, Ir1's d orbitals hold 8.01 electrons, and dxy + dx²−y² − (dxz + dyz)/2 − dz² is −0.16, with z along the axis of Vzz; Ir2's d orbitals hold 8.06 electrons, and dxy + dx²−y² − (dxz + dyz)/2 − dz² is −0.04, with z along the axis of Vzz. These counts move charge from anions to cations, so they compare only between sites with like neighbours, and to about 0.03 electron. A positive imbalance makes Vzz more positive, but uneven p orbitals, which aren't counted, often outweigh it.", "The isomer shift is against Ir metal, from the density at the nucleus by a straight line that is fitted to the measured shifts of 7 sites. So few sites make the known error itself unsure, and five of them are complex ions, which we calculated in salts of our own choice.", "The remaining notes are on the crystal's structure and ground state.", "The crystal lies 16 meV per atom above another structure of this formula, one from the Materials Project in space group I4/mmm.", "The ground state's moments on uranium are the spins alone, without the orbital moments that spin–orbit coupling brings. The real moments on uranium, and their order, may be quite different, and in many such metals they vanish.", "In its magnetic order, a distortion shifts atoms by up to 0.03 Å, which is averaged out in the structure that is given."]}, "run_times": {"this_property": ["r²SCAN single point with electric field gradients (20 atoms, 540 k-points, spin-polarised): 5.2 min on 16 vCPUs (Intel Xeon).", "r²SCAN single point with electric field gradients on a coarser k-mesh as a check (20 atoms, 252 k-points, spin-polarised): 92 s on 16 vCPUs (Intel Xeon).", "r²SCAN single point (20 atoms, 288 k-points, spin-polarised): 2.5 min on 16 vCPUs (AMD EPYC).", "Together these used 2.4 vCPU-hours."]}}